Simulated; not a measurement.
{"formula": "Cd3Se2S", "space_group": "Cc", "property": "point defect", "of": {"defect": "Dy on Cd's site", "site": ["Cd", "4a", 0, 0.0779, 0]}, "method": {"name": "HSE06 supercell at one k-point, with the atoms held where r²SCAN+rVV10 left them after a search in PBEsol, and corrected for its size, with the 4f electrons of Dy held in the core, as many as Dy³⁺ has", "program": "VASP 6.6.1, with our DFT code for the band gap and the permittivities, and pydefect 0.10.1 for the correction", "known_error": "This sort of defect wasn't checked systematically, but donors' levels deeper than 0.1 eV were 0.3 eV from measured ones on average, and anion vacancies' 0.5 eV; any level at which the 4f shell of Dy gains or loses an electron is missing, and so is any charge that needs one."}, "notes": ["Only the nearest neighbours are listed, so longer bonds may be left out.", "A shallow level's depth isn't the hybrid's own, since the model takes its mass and permittivity from the study in r²SCAN.", "The remaining notes are on the crystal's structure and ground state.", "The gap in r²SCAN+rVV10 is typically 20 to 30% too narrow, by our tests."], "caution": "Some of these results are doubtful; see the notes after them.", "values": {"host_band_gap_eV": 1.69, "stable_charges": [1, 0], "transition_levels": [{"charges": "+1/0", "above_valence_band_eV": 1.67, "below_conduction_band_eV": 0.02, "kind": "shallow donor"}]}, "structure": {"cell": {"a": 7.366, "b": 12.766, "c": 7.362, "beta": 109.42}, "sites": [["Cd", "4a", 0, 0.0779, 0], ["Cd", "4a", 0.0025, 0.2439, 0.5121], ["Cd", "4a", 0.0154, 0.4163, 0.0131], ["Se", "4a", 0.3802, 0.084, 0.1332], ["Se", "4a", 0.3814, 0.2524, 0.6327], ["S", "4a", 0.3809, 0.4185, 0.1338]], "relaxed_in": "r²SCAN+rVV10", "starting_structure": "a calculated one from the Alexandria database"}, "ground_state": {"method": "r²SCAN+rVV10", "program": "our DFT code", "energy_above_hull_meV_per_atom": 3, "magnetic_order": "none"}, "notes_on_the_results": {"notes": ["Charges from +1 to −1 were calculated, in a supercell of 48 atoms whose images lie 11.2 Å apart. There, at one mean-value k-point, away from Γ, VASP relaxed ten defect structures with PBEsol, and then, with r²SCAN+rVV10, the best at each charge that the defect held. A relaxation stops, often at its first step in the second functional, once it is predicted to gain under 4 meV more in the first or 8 meV in the second, and that gain is counted. One that runs out of steps may have up to 50 meV left. The size correction (after Kumagai and Oba) uses a static permittivity of 9.6. Of three sites it is on the one that is lowest at a charge of +1, by 0.12 and 0.14 eV in PBEsol. Its other charges were started only there, and on another site its levels may differ.", "VASP then ran HSE06 on two of the defect's structures and on the perfect cell, with the atoms held. Those are the states that were stable in r²SCAN or might become so, and the hybrid hasn't tested any other charge. The valence-band top is the perfect cell's highest level, moved by r²SCAN's step from its k-point to the true top, and the gap of 1.7 eV is HSE06's by our DFT code.", "As the Fermi level rises through the gap, the defect's charge goes from +1 to 0. (+1/0) is shallow: no deeper state of its electron was found, and a hydrogen-like model with a calculated band mass of 0.13 free-electron masses binds it by roughly 0.019 eV. No negative state was found to be stable in the gap.", "Counting from the valence-band top, the study from r²SCAN+rVV10's energies, in the same gap, has (+1/0) shallow, about 0.019 eV from the conduction-band bottom by a hydrogen-like model.", "At a charge of +1, it has 2 S at 2.60 Å and 2 Se at 2.72 Å, where Cd had 2 S at 2.54 Å and 2 Se at 2.64 Å.", "In HSE06 some of the charge is in a band at a charge of 0, so that state is left out.", "The 4f electrons of Dy are held in the core, so any band edge, level or trapping that they would bring is left out. At a charge of −1 the extra electrons spread widely from each of the search's usual starting structures that settled in PBEsol, whose conduction band lies too low. So four distorted starting structures were relaxed again at a k-point where that band lies 0.69 eV higher. None gave a settled structure with those electrons localised in the gap. A DX centre isn't ruled out.", "These further numbers aren't settled. A state at a charge of 0 isn't counted, since some of the charge is in a band. If it is counted, then by HSE06's own states, at +1 and 0, (+1/0) lies 0.69 eV inside the conduction band. The energy of so spread an electron depends on the cell. At its one k-point, the perfect crystal's lowest empty level lies 0.96 eV above the conduction-band bottom, and the electron gains up to 0.10 eV by exchange with itself."]}, "run_times": {"this_property": ["Our DFT code, r²SCAN single point, 2 runs (12 atoms): 14 s (3×3×3 k-mesh) and 37 s (5×5×5 k-mesh) on 4 vCPUs (AMD EPYC).", "Our DFT code, r²SCAN single point with band energies (12 atoms, 3×3×3 k-mesh, bands at 78 k-points): 16 s on 16 vCPUs (AMD EPYC).", "Our DFT code, r²SCAN single point with band energies, 2 runs (12 atoms): 17 s (4×4×4 k-mesh, bands at 4 k-points) and 18 s (3×3×3 k-mesh, bands at 11 k-points) on 4 vCPUs (AMD EPYC).", "Our DFT code, HSE06 single point with band energies (12 atoms, 60 k-points, bands at 1 k-point): 3.4 min on 16 vCPUs (AMD EPYC).", "Our DFT code, r²SCAN DFPT Γ-point phonons, permittivity and Born charges with their ground state (12 atoms, 80 k-points, 6×6×6 k-mesh for the density and further k-points of its own for the field's response): 5.8 min on 16 vCPUs (AMD EPYC).", "pydefect, finite-size charge corrections, 10 runs: 2 to 3 s each on 4 vCPUs, summing to 22 s.", "Its runs, timed or not, include those on the perfect crystal, and the semilocal search for the defect's structures."]}}